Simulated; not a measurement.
{"formula": "NaBC4O8", "space_group": "Cmcm", "property": "lattice thermal conductivity", "of": {"temperature_K": 300}, "method": {"name": "the phonons' Boltzmann equation with three-phonon, four-phonon and isotope scattering, and wave-like tunnelling between branches, on forces from r²SCAN", "program": "The DFT code, and phono3py 4.13, with our own scripts for the force constants, the four-phonon rates and the isotopes' scattering", "known_error": "In our test of r²SCAN near 300 K on 44 crystals that are bonded in three dimensions, it lay typically 13% above single crystals' measured values and 50% above polycrystals', and one in ten was off by a factor of 2. Our first tests had four-phonon rates from the quartic constants alone. With this record's method, on r²SCAN's or r²SCAN+rVV10's forces from the DFT code, 68 crystals' conductivities near 300 K lay a median of 12% above their measured values, and missed them by a factor of 1.3 on average. Most of those have no molecular ion."}, "notes": ["The conductivity is a mean over directions, for the perfect lattice as it is at 0 K, whether or not that survives to this temperature.", "The force constants were fitted to the forces in 50 randomly displaced supercells, with Born charges found by perturbation theory with r²SCAN.", "The strongest bonds set the cubic forces' share, which says little of a loosely held atom.", "The carriers' medians are weighted by the heat that each mode carries, and that of the free path needn't be the product of the other two. These medians follow whichever modes still carry the heat, so more scattering can raise them.", "Branches are counted from the lowest at each wavevector.", "The phonons' mesh has 250 wavevectors, and a listed mode's share of the heat is that of all its equivalent wavevectors together. The modes nearest Γ also stand for the longer waves that the mesh misses, so their shares, and those of the lowest frequencies, depend on the mesh. The four-phonon rates are sampled at random, so the lifetime and share of a mode that is scattered mostly that way can be far off.", "Tunnelling between branches is in the conductivity, and is left out of the shares of the heat and of the medians.", "An element's sites are numbered in the order in which the structure lists them.", "Wavevectors q are in the reciprocal axes of the conventional cell.", "The remaining notes are on the crystal's structure and ground state.", "The gap in r²SCAN is typically 20 to 30% too narrow, by our tests."], "values": {"conductivity_W_per_m_K": 1.6, "conductivity_by_axis_W_per_m_K": {"a": 1.3, "b": 2.2, "c": 1.5}, "isotopically_pure_conductivity_W_per_m_K": 1.7, "conductivity_in_100_nm_grains_W_per_m_K": 1.5, "conductivity_by_axis_within_one_100_nm_grain_W_per_m_K": {"a": 1.1, "b": 2.0, "c": 1.3}, "frequency_below_which_heat_is_carried_in_100_nm_grains_cm-1": {"50%": 57, "90%": 130}, "percent_of_heat_by_the_lowest_three_branches_in_100_nm_grains": 60, "lattice_thermal_diffusivity_mm2_per_s": 0.84, "isochoric_heat_capacity_MJ_per_m3_K": 1.97, "heat_carriers": {"median_free_path_nm": 7.7, "median_speed_km_per_s": 2.3, "median_lifetime_ps": 3.1, "percent_of_heat_capacity_that_carries_half_the_heat": 1.8}, "frequency_below_which_heat_is_carried_cm-1": {"50%": 55, "90%": 125}, "percent_of_heat_by_frequency_cm-1": {"0 to 20": 9, "20 to 40": 20, "40 to 60": 30, "60 to 80": 15, "80 to 100": 9, "100 to 120": 6, "120 to 140": 5, "140 to 160": 2, "over 160": 5}, "percent_of_heat_by_branch": {"1": 28, "2": 19, "3": 17, "4": 7, "5": 3, "6": 2, "7 to 84": 24}, "modes_that_carry_the_most_heat": [{"branch": 3, "at": "q = (1/5, 1/5, 0)", "equivalent_wavevectors": 4, "frequency_cm-1": 49, "speed_km_per_s": 5.7, "lifetime_ps": 3.8, "percent_of_heat": 2.8}, {"branch": 4, "at": "q = (0, 1/5, 1/5)", "equivalent_wavevectors": 4, "frequency_cm-1": 55, "speed_km_per_s": 5.4, "lifetime_ps": 3.9, "percent_of_heat": 2.7}, {"branch": 3, "at": "q = (1/5, 1/5, 1/5)", "equivalent_wavevectors": 8, "frequency_cm-1": 57, "speed_km_per_s": 4.4, "lifetime_ps": 3.2, "percent_of_heat": 2.6}, {"branch": 1, "at": "q = (1/5, 1/5, 0)", "equivalent_wavevectors": 4, "frequency_cm-1": 22, "speed_km_per_s": 2.5, "lifetime_ps": 18, "percent_of_heat": 2.4}, {"branch": 1, "at": "q = (1/5, 1/5, 1/5)", "equivalent_wavevectors": 8, "frequency_cm-1": 35, "speed_km_per_s": 3.2, "lifetime_ps": 4.8, "percent_of_heat": 2.0}, {"branch": 3, "at": "q = (0, 1/5, 0)", "equivalent_wavevectors": 2, "frequency_cm-1": 46, "speed_km_per_s": 6.8, "lifetime_ps": 4.2, "percent_of_heat": 2.0}, {"branch": 1, "at": "q = (1/5, 0, 0)", "equivalent_wavevectors": 2, "frequency_cm-1": 12, "speed_km_per_s": 1.5, "lifetime_ps": 52, "percent_of_heat": 1.8}, {"branch": 2, "at": "q = (0, 1/5, 0)", "equivalent_wavevectors": 2, "frequency_cm-1": 19, "speed_km_per_s": 2.8, "lifetime_ps": 22, "percent_of_heat": 1.8}], "heat_capacity_weighted_anharmonic_linewidth_percent_of_frequency": 2.8, "cubic_forces_at_classical_thermal_displacements_percent_of_harmonic": 12, "four_phonon_percent_of_heat_carrying_phonons_scattering": 16, "tunnelling_percent_of_conductivity": 15}, "structure": {"cell": {"a": 8.075, "b": 10.301, "c": 7.795}, "sites": [["Na", "4c", 0, 0.068, 0.25], ["B", "4c", 0, 0.5671, 0.25], ["C", "8f", 0, 0.2247, 0.652], ["C", "8g", 0.0948, 0.3587, 0.25], ["O", "8f", 0, 0.1288, 0.5632], ["O", "8f", 0, 0.3465, 0.5997], ["O", "8g", 0.1458, 0.48, 0.25], ["O", "8g", 0.1793, 0.2621, 0.25]], "relaxed_in": "r²SCAN", "starting_structure": "a measured one from the Crystallography Open Database"}, "ground_state": {"method": "r²SCAN", "program": "dft", "energy_above_hull_meV_per_atom": 82, "magnetic_order": "none"}, "notes_on_the_results": {"notes": ["The isotopes' scattering is by Tamura's formula, with each atom's density of modes from our own sum over 11,904 wavevectors, in place of phono3py's widths.", "The four-phonon rates are our own sum of the golden rule. Beside the quartic constants, their amplitude has the cubic ones in second order, which cancel much of the quartic term where stiff bonds swing.", "Resonances, which the three-phonon rates already count, are subtracted from the four-phonon ones, and a rate that then falls below zero is set to zero.", "The conductivity would be 18% higher without four-phonon scattering, and unchanged in the relaxation-time approximation.", "Our own correction for the longest sound waves, which phono3py's mesh samples poorly, gives 11% of the conductivity.", "The grains' walls are taken to scatter every phonon. The conductivity in grains includes 0.25 W/(m K) of tunnelling, which was calculated again with the walls' scattering added to the modes' widths. The values by axis within one grain include tunnelling.", "Tunnelling isn't calculated again for the mean values without four-phonon scattering and with one isotope of each element, but is held at 0.24 W/(m K).", "By the fitted force constants, the lowest optical mode at Γ is 53 cm⁻¹, moving the atoms mostly along a, with 67% of its kinetic energy on O (22% on O2 and 19% on O3) and 25% on C (14% on C1 and 11% on C2); and the lowest mode of the waves that double the cell, at q = (0, 0, 1/2), is 31 cm⁻¹, moving the atoms mostly along a, with 66% of its kinetic energy on O (19% on O2 and 17% on O3) and 24% on C (12% on C1 and 11% on C2). Under 40 cm⁻¹ the fit can be off by tens of cm⁻¹, and can hide a weak instability. A mode can be low because its atoms are heavy, so these shares needn't show which atom is held most loosely.", "A separate calculation of its harmonic spectrum, by frozen waves, found no imaginary mode at its own wavevectors."]}, "run_times": {"this_property": ["Drawing of randomly displaced supercells: 2 s on 4 vCPUs (AMD EPYC).", "r²SCAN single point, 54 runs: from 5 s (84 atoms, 4 k-points) to 25 s (140 atoms, 2×2×2 k-mesh) on 16 vCPUs (AMD EPYC), summing to 11 min.", "r²SCAN DFPT permittivity and Born charges with their ground state (28 atoms, 32 k-points, further k-points of its own for the field's response): 13 s on 16 vCPUs (AMD EPYC).", "phono3py and our own script, phonon Boltzmann transport with three-phonon scattering and randomly sampled four-phonon processes, after a fit of force constants to given forces (28 atoms, 250 three-phonon q-points): 21 min on 16 vCPUs (AMD EPYC).", "Together these used 8.6 vCPU-hours."]}}